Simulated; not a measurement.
{"formula": "Ba2SrBi2", "space_group": "Cmc2_1", "property": "Seebeck coefficient against doping and temperature", "of": {"carriers": "holes"}, "method": {"name": "Boltzmann equation at a constant relaxation time, on r²SCAN's bands with spin–orbit coupling and without rVV10", "program": "The DFT code and BoltzTraP2 26.3.1", "known_error": "In our tests on 18 doped crystals with gaps under 1 eV in r²SCAN, it missed 76 measured coefficients by 24 μV/K in the median, and nine in ten by under 100. Our checks add no k-points between the lines that a note describes, so a value can occasionally be off by several times what they show, above all where many bands cross near an edge, as in a supercell."}, "notes": ["Each mass is that of one parabolic band with as many holes and the same conductivity or Seebeck coefficient. Those are of the holes alone, and count the undoped crystal's own among them.", "The values without an axis are for grains of all orientations side by side.", "While one sign of carrier conducts, the coefficient depends on how the relaxation time changes with energy, and not on its length. The second set of values has scattering in proportion to the density of states, which in doped crystals missed measurements by more, nearly always falling short, and sometimes had the wrong sign.", "The highest power factor is sought among the dopings of 10¹⁷ to 10²¹ per cm³ that give the coefficient the carriers' own sign, and leave the Fermi level within 0.5 eV of the gap.", "Doping only moves the Fermi level in the static crystal's bands, which is crude at 10²¹ per cm³. Phonon drag and polarons are left out, and whether the crystal can be so doped or so heated isn't calculated.", "The remaining notes are on the crystal's structure and ground state.", "Without spin–orbit coupling, the gap in r²SCAN+rVV10 of a compound of Pb, Bi or Po can be far wider than the real one, as it is in PbTe and Bi₂Te₃.", "With spin–orbit coupling a gap in r²SCAN+rVV10 is usually too narrow, so it needn't be nearer the real one than the gap without."], "caution": "Some of these results are doubtful; see the notes after them.", "structure": {"cell": {"a": 5.279, "b": 19.91, "c": 8.606}, "sites": [["Ba", "4a", 0, 0.0363, 0], ["Ba", "4a", 0, 0.2001, 0.3322], ["Sr", "4a", 0, 0.4014, 0.1591], ["Bi", "4a", 0, 0.1819, 0.7616], ["Bi", "4a", 0, 0.4365, 0.7822]], "relaxed_in": "r²SCAN+rVV10", "starting_structure": "a calculated one from the Alexandria database"}, "values": {"net_doping_per_cm3": [1e+18, 1e+19, 1e+20, 1e+21], "seebeck_coefficient_microvolt_per_K": {"300 K": [474, 279, 105, 30], "600 K": [563, 369, 182, 61], "900 K": [52, 416, 243, 91]}, "seebeck_coefficient_with_scattering_by_density_of_states_microvolt_per_K": {"300 K": [411, 220, 60, -43], "600 K": [496, 306, 118, -33], "900 K": [-258, 313, 170, -2]}, "seebeck_coefficient_by_axis_microvolt_per_K": {"a": {"300 K": [491, 295, 113, 44], "600 K": [577, 383, 194, 76], "900 K": [55, 430, 256, 101]}, "b": {"300 K": [455, 263, 103, 64], "600 K": [574, 387, 211, 105], "900 K": [-263, 422, 290, null]}, "c": {"300 K": [457, 263, 93, -18], "600 K": [542, 346, 157, 7], "900 K": [164, 392, 210, 45]}}, "conductivity_over_relaxation_time_1e18_per_ohm_m_s": {"300 K": [0.041, 0.4, 3.4, 11], "600 K": [0.028, 0.27, 2.4, 10], "900 K": [0.043, 0.18, 1.6, 8.8]}, "conductivity_over_relaxation_time_by_axis_1e18_per_ohm_m_s": {"a": {"300 K": [0.061, 0.61, 5.7, 23], "600 K": [0.046, 0.46, 4.1, 21], "900 K": [0.078, 0.32, 2.9, 18]}, "b": {"300 K": [0.0061, 0.058, 0.43, 2.6], "600 K": [0.004, 0.039, 0.35, 2.3], "900 K": [0.014, 0.031, 0.28, null]}, "c": {"300 K": [0.056, 0.54, 4.0, 8.4], "600 K": [0.033, 0.32, 2.6, 7.5], "900 K": [0.038, 0.18, 1.6, 6.4]}}, "undoped_seebeck_coefficient_microvolt_per_K": {"600 K": -297, "900 K": -272}, "undoped_seebeck_coefficient_with_scattering_by_density_of_states_microvolt_per_K": {"600 K": -555, "900 K": -400}, "undoped_seebeck_coefficient_by_axis_microvolt_per_K": {"a": {"600 K": -325, "900 K": -271}, "b": {"600 K": -616, "900 K": -449}, "c": {"600 K": -68, "900 K": -173}}, "undoped_conductivity_over_relaxation_time_1e18_per_ohm_m_s": {"600 K": 0.0024, "900 K": 0.05}, "undoped_conductivity_over_relaxation_time_by_axis_1e18_per_ohm_m_s": {"a": {"600 K": 0.0043, "900 K": 0.091}, "b": {"600 K": 0.00099, "900 K": 0.022}, "c": {"600 K": 0.0019, "900 K": 0.037}}, "undoped_carriers_of_each_sign_per_cm3": {"600 K": 2.5e+16, "900 K": 6.9e+17}, "fermi_level_below_the_valence_band_top_eV": {"300 K": [-0.08, -0.01, 0.07, 0.24], "600 K": [-0.22, -0.1, 0.03, 0.22], "900 K": [-0.38, -0.23, -0.04, 0.19]}, "conductivity_mass_in_electron_masses": {"300 K": [0.68, 0.7, 0.83, 2.5], "600 K": [1.0, 1.0, 1.2, 2.7], "900 K": [1.6, 1.6, 1.8, 3.2]}, "seebeck_mass_in_electron_masses": {"300 K": [0.86, 0.86, 0.82, 1.0], "600 K": [0.88, 0.88, 0.88, 1.0], "900 K": [0.98, 0.98, 0.99, 1.1]}, "highest_power_factor_over_relaxation_time_1e10_W_per_m_K2_s": {"300 K": 4.4, "600 K": 7.8, "900 K": 11}, "doping_at_that_power_factor_per_cm3": {"300 K": 4e+19, "600 K": 1e+20, "900 K": 2e+20}, "seebeck_coefficient_at_that_power_factor_microvolt_per_K": {"300 K": 161, "600 K": 176, "900 K": 176}, "gap_of_these_bands_eV": 0.76}, "ground_state": {"method": "r²SCAN+rVV10", "program": "dft", "energy_above_hull_meV_per_atom": 34, "magnetic_order": "none"}, "notes_on_the_results": {"notes": ["The undoped crystal's own electrons and holes change the coefficient by 10 μV/K or more up to 10¹⁹ per cm³ at 900 K, and the second set's often at heavier doping and lower temperature too. Those values hang on the gap, and on giving electrons and holes the same relaxation time. r²SCAN usually makes a gap too narrow. HSE06 gives these bands a gap of 0.88 eV.", "The bands have a gap of 0.76 eV, against a gap of 1.09 eV without spin–orbit coupling.", "Within 0.3 eV of their top, the valence bands have maxima at Γ (one valley), at the zone-boundary point k = (0, 1, 0) (one valley, in one spin–orbit branch, 0.04 eV lower) and at Γ (one valley, 0.22 eV lower). Here k is in the reciprocal axes of the conventional cell. Valleys with a barrier of under 15 meV between them count as one. Where the coupling parts the spins, a valley that is named for a point may lie beside it. Where two bands cross, the interpolation can make the crossing look like a valley.", "The sums count the calculated bands' states within 1.2 eV of the band edges, with BoltzTraP2's limit on the Fermi function's argument (fd._FD_XMAX) set to 60. For the second set, our script finds the mean squared velocity at each energy in bins of 0.005 meV, on up to eight randomly shifted k-meshes.", "BoltzTraP2 interpolated the bands from 189 k-points that symmetry leaves distinct, and misses further points near the edges by about 3 meV. The crystal's lattice planes lie up to 10.0 Å apart, so each k-point near a band edge was put on a line of 16 across the zone, at right angles to those planes. As a check, the sums were repeated with lines of half as many, and with a Fourier series that is smoother from one line to the next, each time with other random shifts. That changes the given tables of Seebeck coefficients and conductivities by 5% or less, with a coefficient's size taken as at least 86 μV/K and at most 500. Any that it changes by over 5%, or doesn't give, is null, as is an axis's coefficient wherever its conductivity is. So is any mass or power factor that rests on one, or itself changes by over 10%, or whose best doping isn't settled.", "The undoped values hang on the gap, and the coefficient above all on the assumption that electrons and holes have the same relaxation time. At 600 K they hold only for a perfect crystal, since a real one's defects can outnumber so few carriers. At 300 K so few carriers cross the gap that they aren't given."]}, "run_times": {"this_property": ["r²SCAN single point, 2 runs (10 atoms): 18 s (24 k-points) and 30 s (120 k-points) on 4 vCPUs (AMD EPYC).", "r²SCAN single point with band energies (10 atoms, 24 k-points, bands at 49 k-points): 18 s on 16 vCPUs (AMD EPYC).", "r²SCAN single point with band energies (10 atoms, 24 k-points, bands at 8 k-points): 13 s on 4 vCPUs (AMD EPYC).", "r²SCAN+SOC single point with band energies, 3 runs (10 atoms, 24 k-points): from 19 s (bands at 13 k-points) to 49 s (bands at 45 k-points) on 16 vCPUs, summing to 96 s.", "r²SCAN+SOC single point with band energies (10 atoms, 24 k-points, bands at 137 k-points): 4.1 min on 16 vCPUs (Intel Xeon).", "BoltzTraP2, band interpolation and Boltzmann transport, 3 runs (10 atoms, 26 bands): from 15 s (110 irreducible k-points) to 18 s (189 irreducible k-points) on 4 vCPUs (Intel Xeon), summing to 50 s.", "BoltzTraP2, band interpolation and search for valleys (10 atoms, 26 bands, 58 irreducible k-points): 2 s on 4 vCPUs (Intel Xeon).", "Together these used 1.7 vCPU-hours."]}}